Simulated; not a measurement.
{"formula": "NiRuIr6", "space_group": "P4/mmm", "property": "altermagnetism and spin splitting", "method": {"name": "r²SCAN", "program": "dft", "known_error": "Its classing of a given order agreed with a second analysis for all 137 antiferromagnets in our tests, so it is as sure as the calculated order and structure."}, "notes": ["In the calculated order, spins are opposed in half of the Ni–Ni pairs at 3.80 Å and in all at 5.37 Å. The real crystal's pattern can be another.", "The values leave out spin–orbit coupling.", "The remaining notes are on the crystal's structure and ground state.", "r²SCAN can give a metal moments that are too large, or that the real one lacks, and can choose the wrong order."], "structure": {"cell": {"a": 3.8, "c": 7.616}, "sites": [["Ni", "1a", 0, 0, 0], ["Ru", "1b", 0, 0, 0.5], ["Ir", "1c", 0.5, 0.5, 0], ["Ir", "1d", 0.5, 0.5, 0.5], ["Ir", "4i", 0, 0.5, 0.2505]], "relaxed_in": "r²SCAN", "starting_structure": "a calculated one from the Alexandria database"}, "values": {"is_altermagnet": false, "largest_spin_moment_within_a_sphere_μB": 0.66}, "ground_state": {"method": "r²SCAN", "program": "dft", "energy_above_hull_meV_per_atom": 31, "magnetic_order": "antiferromagnetic"}, "notes_on_the_results": {"notes": ["It isn't an altermagnet, since a translation takes one spin's atoms to the other's, which makes the two spins' bands the same at every k-point. None of the orders that were searched is one."]}}